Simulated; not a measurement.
{"material": "Al₀.₆₈₇₅Ga₀.₃₁₂₅N/In₀.₂₅Al₀.₇₅N on GaN(0001)", "family": "junctions of wurtzite nitrides and oxides", "design": {"substrate": "GaN", "face": "0001", "first": "Al0.6875Ga0.3125N", "second": "In0.25Al0.75N"}, "junction": "Al₀.₆₈₇₅Ga₀.₃₁₂₅N/In₀.₂₅Al₀.₇₅N on GaN(0001)", "substrate": "GaN", "face": "0001", "method": "VASP 6.6.1, with our DFT code for larger cells. Each layer is strained to the substrate's lattice and relaxed in r²SCAN+rVV10. Its band edges are HSE06's, plus the shift that spin–orbit coupling gives the valence edge in r²SCAN. A superlattice of the two, relaxed in r²SCAN, lines them up. An alloy's conduction edge is the centre of its lowest unfolded valley. For the second layer, our DFT code then relaxed the small cell and several random ones of 256 atoms in r²SCAN+rVV10, under the same strain, and calculated their levels in HSE06. The random cells' mean edges take the place of the small cell's. They are lined up with that cell by the mean potential at their atoms. The two programs' energies are matched at the small cell's highest filled and lowest empty levels, and our DFT code's unfolded weights are scaled to match VASP's in the small cell. The superlattice, the spin–orbit shift and the structures that are shown are the small cell's.", "check_against_measurements": {"summary": "Against ten measured wurtzite junctions, all with GaN or ZnO as one side, changes in the barrier for holes were worse than predicting none. That comes from ScAlN on GaN, which missed a second-hand value (Jin et al., 2020, as quoted by Lonergan et al., 2026) by 0.79 eV. Our DFT code gives the same barrier within 0.01, and the cause is unchecked. Scandium was left out of these rules after that was seen. The other nine missed by 0.07 on average, where their measured barriers average only 0.11 and none is over 0.25, so they miss the bar too. Of four barriers for electrons, two came out at about half the measured value, and one at over twice it. Larger barriers are unchecked, and the gaps weren't scored.", "properties": {"barrier for electrons": {"bar": "missed, with only four measured junctions against the six needed, which were 0.18 eV off on barriers that average 0.33", "least_change_taken_as_resolved": "0.35 eV"}, "barrier for holes": {"bar": "missed, with an error in a change of 0.25 eV, or 0.09 without one junction with scandium, where predicting no change has 0.17 and the bar is half of that", "least_change_taken_as_resolved": "0.35 eV"}}, "failed": {"barrier for holes, counting one junction with scandium, which was then left out of the family": "an error in a change of 0.25 eV, against a bar of 0.09 and 0.17 for predicting no change"}}, "limits": "The atoms are at rest and the interfaces abrupt. Each layer is taken as coherent and uniform, whether or not it could be grown so. This method's gaps are mostly too small, by up to about 0.3 eV in cubic III–V compounds, 0.5 in cubic II–VI ones and 0.9 in ZnO, so it can close a narrow gap that is really open. On this polar face the layers' polarisation gives them fields. The barriers are the steps at the interfaces, without those. In the second layer, the small cell lines indium up in a chain, which tends to lift and split its top valence levels. That is why the edges are from larger cells. The splitting and the structures that are shown, the superlattice's too, have the chain, and aren't the random alloy's. The random cells' standard errors are only from the scatter between them, and their edges aren't known to have converged with their size. In the second layer, the highest level of some random cells is a tail state with little of Γ's weight, and their band itself lies lower. The alloy of the first layer has only its small cell. An alloy's small cell can split its top valence bands without any strain, which lifts its valence edge. The small cell also mixes the valleys, so the conduction edge can lie 0.3 eV or more above the cell's lowest level, and is then uncertain by about 0.1. The line-up is the mean over two cuts of the alloy's cell, of which the first is shown. The check against measurements was made without the larger cells, so it doesn't test that step.", "definition": "A barrier is the step in energy that a carrier meets in passing from the first layer into the second, as the mean of the superlattice's two interfaces. For electrons it is the second layer's conduction edge less the first's, and for holes the first layer's valence edge less the second's.", "barriers_eV": {"HSE06": {"electrons": -0.796, "holes": -0.095}, "HSE06 with spin–orbit coupling": {"electrons": -0.796, "holes": -0.091}}, "alignment_as_calculated": "of type I, with both carriers in the second layer, though its smaller barrier is near enough to zero for the method's error to change the type", "fields_along_0001_in_the_superlattices_layers_MV_per_cm": [3.2, -3.0], "first_layer": {"material": "Al0.6875Ga0.3125N", "cell": "one special quasirandom structure of 32 atoms", "unstrained_a_by_Vegards_law_A": 3.127, "mean_strain_in_plane_percent": 1.76, "strain_along_growth_axis_percent": -0.78, "mean_tensile_stress_in_plane_GPa": 8.1, "mean_bond_lengths_A": {"Al–N": 1.91, "Ga–N": 1.959}, "band_gap_eV": {"HSE06": 4.448, "HSE06 with spin–orbit coupling": 4.447}, "HSE06_valleys_above_conduction_edge_eV": {"Γ": [0.0], "U": [1.41, 1.42, 1.42], "K": [1.91], "M": [2.0, 2.0, 2.01]}, "r2SCAN_splitting_of_top_two_valence_bands_by_strain_and_the_cells_low_symmetry_eV": 0.173, "structure_before_relaxing": {"cell_A": [[6.364, 0.0, 0.0], [-3.182, 5.511, 0.0], [0.0, 0.0, 9.967]], "symbols": ["Al", "N", "Al", "N", "Al", "N", "Ga", "N", "Al", "N", "Al", "N", "Al", "N", "Ga", "N", "Al", "N", "Ga", "N", "Al", "N", "Ga", "N", "Ga", "N", "Al", "N", "Al", "N", "Al", "N"], "positions_A": [[0.0, 1.837, 1.246], [0.0, 1.837, 3.115], [1.591, 0.919, 3.738], [1.591, 0.919, 0.623], [0.0, 1.837, 6.229], [0.0, 1.837, 8.098], [1.591, 0.919, 8.721], [1.591, 0.919, 5.607], [-1.591, 4.593, 1.246], [-1.591, 4.593, 3.115], [0.0, 3.674, 3.738], [0.0, 3.674, 0.623], [-1.591, 4.593, 6.229], [-1.591, 4.593, 8.098], [0.0, 3.674, 8.721], [0.0, 3.674, 5.607], [3.182, 1.837, 1.246], [3.182, 1.837, 3.115], [4.773, 0.919, 3.738], [4.773, 0.919, 0.623], [3.182, 1.837, 6.229], [3.182, 1.837, 8.098], [4.773, 0.919, 8.721], [4.773, 0.919, 5.607], [1.591, 4.593, 1.246], [1.591, 4.593, 3.115], [3.182, 3.674, 3.738], [3.182, 3.674, 0.623], [1.591, 4.593, 6.229], [1.591, 4.593, 8.098], [3.182, 3.674, 8.721], [3.182, 3.674, 5.607]]}, "structure_after_relaxing": {"cell_A": [[6.364, 0.0, 0.0], [-3.182, 5.511, 0.0], [0.0, 0.0, 9.993]], "symbols": ["Al", "N", "Al", "N", "Al", "N", "Ga", "N", "Al", "N", "Al", "N", "Al", "N", "Ga", "N", "Al", "N", "Ga", "N", "Al", "N", "Ga", "N", "Ga", "N", "Al", "N", "Al", "N", "Al", "N"], "positions_A": [[0.004, 1.838, 1.248], [0.035, 1.859, 3.147], [1.593, 0.918, 3.724], [1.591, 0.915, 0.702], [0.007, 1.839, 6.196], [0.006, 1.837, 8.085], [1.591, 0.915, 8.723], [1.594, 0.917, 5.628], [-1.595, 4.59, 1.248], [-1.594, 4.591, 3.158], [-0.006, 3.674, 3.734], [-0.038, 3.655, 0.682], [-1.594, 4.593, 6.197], [-1.627, 4.575, 8.096], [-0.005, 3.675, 8.713], [-0.002, 3.676, 5.637], [3.179, 1.844, 1.236], [3.146, 1.863, 3.136], [4.77, 0.925, 3.737], [4.774, 0.959, 0.686], [3.175, 1.842, 6.21], [3.176, 1.878, 8.107], [4.773, 0.921, 8.711], [4.77, 0.919, 5.693], [1.598, 4.586, 1.238], [1.593, 4.552, 3.193], [3.187, 3.672, 3.738], [3.223, 3.655, 0.626], [1.593, 4.585, 6.208], [1.626, 4.57, 8.112], [3.186, 3.674, 8.714], [3.184, 3.672, 5.634]]}}, "second_layer": {"material": "In0.25Al0.75N", "cell": "one special quasirandom structure of 32 atoms, and 12 random cells of 256 for its edges", "unstrained_a_by_Vegards_law_A": 3.212, "mean_strain_in_plane_percent": -0.93, "strain_along_growth_axis_percent": 0.93, "mean_tensile_stress_in_plane_GPa": -3.3, "mean_bond_lengths_A": {"Al–N": 1.905, "In–N": 2.1}, "band_gap_eV": {"HSE06": 3.557, "HSE06 with spin–orbit coupling": 3.56}, "standard_errors_of_the_random_cells_mean_eV": {"valence_edge": 0.025, "conduction_edge": 0.009, "gap": 0.03}, "small_cells_HSE06_valleys_above_its_own_conduction_edge_eV": {"Γ": [0.0], "U": [1.8, 1.79, 1.79], "K": [2.21], "M": [2.65, 2.62, 2.6]}, "small_cells_r2SCAN_splitting_of_top_two_valence_bands_by_strain_and_its_low_symmetry_eV": 0.212, "small_cells_own_highest_level_above_the_valence_edge_eV": 0.071, "structure_before_relaxing": {"cell_A": [[6.364, 0.0, 0.0], [-3.182, 5.511, 0.0], [0.0, 0.0, 10.37]], "symbols": ["In", "N", "Al", "N", "Al", "N", "Al", "N", "Al", "N", "In", "N", "Al", "N", "Al", "N", "Al", "N", "Al", "N", "In", "N", "Al", "N", "Al", "N", "Al", "N", "In", "N", "Al", "N"], "positions_A": [[0.0, 1.837, 1.296], [0.0, 1.837, 3.241], [1.591, 0.919, 3.889], [1.591, 0.919, 0.648], [0.0, 1.837, 6.481], [0.0, 1.837, 8.426], [1.591, 0.919, 9.074], [1.591, 0.919, 5.833], [-1.591, 4.593, 1.296], [-1.591, 4.593, 3.241], [0.0, 3.674, 3.889], [0.0, 3.674, 0.648], [-1.591, 4.593, 6.481], [-1.591, 4.593, 8.426], [0.0, 3.674, 9.074], [0.0, 3.674, 5.833], [3.182, 1.837, 1.296], [3.182, 1.837, 3.241], [4.773, 0.919, 3.889], [4.773, 0.919, 0.648], [3.182, 1.837, 6.481], [3.182, 1.837, 8.426], [4.773, 0.919, 9.074], [4.773, 0.919, 5.833], [1.591, 4.593, 1.296], [1.591, 4.593, 3.241], [3.182, 3.674, 3.889], [3.182, 3.674, 0.648], [1.591, 4.593, 6.481], [1.591, 4.593, 8.426], [3.182, 3.674, 9.074], [3.182, 3.674, 5.833]]}, "structure_after_relaxing": {"cell_A": [[6.364, 0.0, 0.0], [-3.182, 5.511, 0.0], [0.0, 0.0, 10.408]], "symbols": ["In", "N", "Al", "N", "Al", "N", "Al", "N", "Al", "N", "In", "N", "Al", "N", "Al", "N", "Al", "N", "Al", "N", "In", "N", "Al", "N", "Al", "N", "Al", "N", "In", "N", "Al", "N"], "positions_A": [[0.014, 1.835, 1.274], [0.015, 1.711, 3.361], [1.579, 0.891, 3.894], [1.717, 0.845, 0.571], [-0.004, 1.798, 6.531], [-0.014, 1.81, 8.501], [1.592, 0.897, 9.108], [1.482, 0.834, 5.826], [-1.594, 4.614, 1.245], [-1.696, 4.683, 3.125], [-0.018, 3.708, 3.943], [-0.018, 3.819, 0.591], [-1.616, 4.593, 6.532], [-1.632, 4.587, 8.469], [-0.03, 3.68, 9.098], [-0.114, 3.601, 6.071], [3.171, 1.817, 1.283], [3.17, 1.826, 3.239], [4.784, 0.911, 3.844], [4.645, 0.863, 0.628], [3.193, 1.857, 6.5], [3.18, 1.849, 8.637], [4.755, 0.915, 9.172], [4.905, 0.982, 5.718], [1.582, 4.607, 1.238], [1.694, 4.664, 3.147], [3.198, 3.702, 3.767], [3.186, 3.665, 0.696], [1.656, 4.598, 6.568], [1.603, 4.586, 8.69], [3.189, 3.671, 9.203], [3.339, 3.761, 5.649]]}}, "superlattice_before_relaxing": {"cell_A": [[6.364, 0.0, 0.0], [-3.182, 5.511, 0.0], [0.0, 0.0, 30.602]], "symbols": ["Al", "N", "Al", "N", "Al", "N", "Ga", "N", "Al", "N", "Al", "N", "Al", "N", "Ga", "N", "Al", "N", "Ga", "N", "Al", "N", "Ga", "N", "Ga", "N", "Al", "N", "Al", "N", "Al", "N", "Al", "N", "Al", "N", "Al", "N", "Al", "N", "Al", "N", "Ga", "N", "Ga", "N", "Al", "N", "In", "N", "Al", "N", "Al", "N", "Al", "N", "Al", "N", "In", "N", "Al", "N", "Al", "N", "Al", "N", "Al", "N", "In", "N", "Al", "N", "Al", "N", "Al", "N", "In", "N", "Al", "N", "In", "N", "Al", "N", "Al", "N", "In", "N", "Al", "N", "Al", "N", "Al", "N", "Al", "N"], "positions_A": [[0.004, 1.838, 1.248], [0.035, 1.859, 3.147], [1.593, 0.918, 3.724], [1.591, 0.915, 0.702], [0.007, 1.839, 6.196], [0.006, 1.837, 8.085], [1.591, 0.915, 8.723], [1.594, 0.917, 5.628], [-1.595, 4.59, 1.248], [-1.594, 4.591, 3.158], [-0.006, 3.674, 3.734], [-0.038, 3.655, 0.682], [-1.594, 4.593, 6.197], [-1.627, 4.575, 8.096], [-0.005, 3.675, 8.713], [-0.002, 3.676, 5.637], [3.179, 1.844, 1.236], [3.146, 1.863, 3.136], [4.77, 0.925, 3.737], [4.774, 0.959, 0.686], [3.175, 1.842, 6.21], [3.176, 1.878, 8.107], [4.773, 0.921, 8.711], [4.77, 0.919, 5.693], [1.598, 4.586, 1.238], [1.593, 4.552, 3.193], [3.187, 3.672, 3.738], [3.223, 3.655, 0.626], [1.593, 4.585, 6.208], [1.626, 4.57, 8.112], [3.186, 3.674, 8.714], [3.184, 3.672, 5.634], [0.004, 1.838, 11.241], [0.035, 1.859, 13.14], [1.593, 0.918, 13.717], [1.591, 0.915, 10.695], [-1.595, 4.59, 11.241], [-1.594, 4.591, 13.151], [-0.006, 3.674, 13.727], [-0.038, 3.655, 10.675], [3.179, 1.844, 11.229], [3.146, 1.863, 13.129], [4.77, 0.925, 13.73], [4.774, 0.959, 10.679], [1.598, 4.586, 11.231], [1.593, 4.552, 13.186], [3.187, 3.672, 13.731], [3.223, 3.655, 10.619], [0.014, 1.835, 16.263], [0.015, 1.711, 18.351], [1.579, 0.891, 18.884], [1.717, 0.845, 15.561], [-0.004, 1.798, 21.52], [-0.014, 1.81, 23.49], [1.592, 0.897, 24.098], [1.482, 0.834, 20.816], [-1.594, 4.614, 16.235], [-1.696, 4.683, 18.115], [-0.018, 3.708, 18.933], [-0.018, 3.819, 15.58], [-1.616, 4.593, 21.522], [-1.632, 4.587, 23.459], [-0.03, 3.68, 24.087], [-0.114, 3.601, 21.06], [3.171, 1.817, 16.273], [3.17, 1.826, 18.229], [4.784, 0.911, 18.833], [4.645, 0.863, 15.618], [3.193, 1.857, 21.49], [3.18, 1.849, 23.626], [4.755, 0.915, 24.162], [4.905, 0.982, 20.707], [1.582, 4.607, 16.228], [1.694, 4.664, 18.137], [3.198, 3.702, 18.756], [3.186, 3.665, 15.686], [1.656, 4.598, 21.558], [1.603, 4.586, 23.68], [3.189, 3.671, 24.193], [3.339, 3.761, 20.639], [0.014, 1.835, 26.671], [0.015, 1.711, 28.759], [1.579, 0.891, 29.292], [1.717, 0.845, 25.969], [-1.594, 4.614, 26.643], [-1.696, 4.683, 28.523], [-0.018, 3.708, 29.341], [-0.018, 3.819, 25.988], [3.171, 1.817, 26.681], [3.17, 1.826, 28.637], [4.784, 0.911, 29.241], [4.645, 0.863, 26.026], [1.582, 4.607, 26.636], [1.694, 4.664, 28.545], [3.198, 3.702, 29.164], [3.186, 3.665, 26.094]]}, "superlattice_after_relaxing": {"cell_A": [[6.364, 0.0, 0.0], [-3.182, 5.511, 0.0], [0.0, 0.0, 30.602]], "symbols": ["Al", "N", "Al", "N", "Al", "N", "Ga", "N", "Al", "N", "Al", "N", "Al", "N", "Ga", "N", "Al", "N", "Ga", "N", "Al", "N", "Ga", "N", "Ga", "N", "Al", "N", "Al", "N", "Al", "N", "Al", "N", "Al", "N", "Al", "N", "Al", "N", "Al", "N", "Ga", "N", "Ga", "N", "Al", "N", "In", "N", "Al", "N", "Al", "N", "Al", "N", "Al", "N", "In", "N", "Al", "N", "Al", "N", "Al", "N", "Al", "N", "In", "N", "Al", "N", "Al", "N", "Al", "N", "In", "N", "Al", "N", "In", "N", "Al", "N", "Al", "N", "In", "N", "Al", "N", "Al", "N", "Al", "N", "Al", "N"], "positions_A": [[-0.007, 1.798, 1.211], [0.026, 1.827, 3.112], [1.585, 0.91, 3.709], [1.595, 0.89, 0.608], [0.003, 1.835, 6.181], [0.005, 1.836, 8.066], [1.588, 0.913, 8.719], [1.592, 0.913, 5.607], [-1.62, 4.586, 1.246], [-1.619, 4.588, 3.144], [-0.016, 3.657, 3.69], [-0.048, 3.646, 0.807], [-1.595, 4.586, 6.178], [-1.625, 4.574, 8.075], [-0.005, 3.672, 8.707], [-0.007, 3.666, 5.6], [3.17, 1.83, 1.181], [3.136, 1.854, 3.088], [4.759, 0.918, 3.723], [4.751, 0.933, 0.589], [3.17, 1.834, 6.205], [3.175, 1.874, 8.096], [4.775, 0.919, 8.705], [4.763, 0.914, 5.674], [1.608, 4.583, 1.238], [1.596, 4.546, 3.18], [3.178, 3.659, 3.729], [3.214, 3.646, 0.541], [1.585, 4.577, 6.19], [1.623, 4.568, 8.091], [3.186, 3.674, 8.695], [3.179, 3.66, 5.618], [0.007, 1.845, 11.256], [0.04, 1.872, 13.166], [1.624, 0.922, 13.699], [1.591, 0.921, 10.69], [-1.597, 4.591, 11.234], [-1.596, 4.595, 13.136], [0.002, 3.71, 13.732], [-0.034, 3.657, 10.668], [3.185, 1.856, 11.214], [3.154, 1.885, 13.102], [4.751, 0.929, 13.726], [4.782, 0.963, 10.671], [1.607, 4.588, 11.228], [1.609, 4.558, 13.176], [3.195, 3.677, 13.753], [3.226, 3.661, 10.593], [0.03, 1.844, 16.259], [0.024, 1.722, 18.36], [1.586, 0.901, 18.891], [1.744, 0.866, 15.575], [0.002, 1.805, 21.531], [-0.014, 1.812, 23.512], [1.59, 0.897, 24.116], [1.485, 0.838, 20.833], [-1.581, 4.63, 16.232], [-1.691, 4.694, 18.124], [-0.012, 3.717, 18.936], [0.01, 3.84, 15.621], [-1.609, 4.598, 21.538], [-1.63, 4.587, 23.482], [-0.031, 3.679, 24.107], [-0.109, 3.607, 21.075], [3.181, 1.837, 16.292], [3.179, 1.841, 18.252], [4.796, 0.924, 18.845], [4.648, 0.869, 15.664], [3.197, 1.86, 21.502], [3.178, 1.848, 23.646], [4.754, 0.915, 24.172], [4.912, 0.99, 20.725], [1.604, 4.616, 16.258], [1.71, 4.674, 18.167], [3.21, 3.713, 18.778], [3.193, 3.676, 15.676], [1.658, 4.605, 21.568], [1.6, 4.586, 23.7], [3.188, 3.671, 24.202], [3.346, 3.766, 20.665], [0.002, 1.822, 26.7], [-0.006, 1.692, 28.807], [1.591, 0.896, 29.291], [1.708, 0.841, 25.996], [-1.608, 4.608, 26.663], [-1.725, 4.676, 28.555], [-0.012, 3.715, 29.296], [-0.025, 3.811, 26.022], [3.168, 1.817, 26.682], [3.166, 1.826, 28.637], [4.752, 0.899, 29.274], [4.639, 0.86, 26.038], [1.584, 4.606, 26.641], [1.704, 4.668, 28.552], [3.175, 3.683, 29.206], [3.182, 3.662, 26.104]]}, "run_times": ["r²SCAN+rVV10 relaxation of the 32-atom cell in our DFT code (32 atoms): 13 s on 16 vCPUs (AMD EPYC).", "HSE06 levels of the 32-atom cell in our DFT code (32 atoms): 23 s on 16 vCPUs (AMD EPYC).", "r²SCAN+rVV10 relaxation of a random cell of 256 atoms in our DFT code, 12 runs (256 atoms): 140 to 280 s each on 32 vCPUs (AMD EPYC, Intel Xeon).", "HSE06 levels of a random cell of 256 atoms in our DFT code, 12 runs (256 atoms): 11 to 18 s each on one H200."]}